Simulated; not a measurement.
{"material": "Nb₆C₅ on 6H-SiC(0001)", "family": "contacts to silicon carbide", "design": {"semiconductor": "6H-SiC", "face": "(0001)", "contact": "Nb6C5"}, "name": "Nb₆C₅ on 6H-SiC(0001)", "semiconductor": "6H-SiC", "semiconductor_face": "(0001)", "contact": "Nb6C5", "contact_structure": "relaxed from COD 1536531", "contact_space_group": "C2/m", "spin": "none, so any magnetic order is left out", "terminating_element": null, "segregated_element": null, "method": "Periodic cells of alternating semiconductor and contact, each with two interfaces and its own orientation of the contact, which takes the strain. The learned potential PET-MAD chose each cell's endings and arrangement. Our DFT code then relaxed all but the semiconductor's middle in r²SCAN (PAW, 480 eV). A barrier joins r²SCAN's Fermi level to the bulk's HSE06 band edges through the electrostatic potential in that middle, with spin–orbit coupling in the valence edge. It is the named face's, and the interface energy is the mean of that face's and the opposite one's. The interface energy is against the bulk semiconductor and the strained contact, whose strain energy is the learned potential's, at the chemical potentials given, which are in the middle of any range that is left free, and against the pure element for any added atoms. That with no reservoir has each cell at the potentials that favour it least, of those that the two crystals allow. A relaxation has settled once its forces are under 0.12 eV/Å and the next step promises under 0.03 eV, or once they are under 0.35 eV/Å and two steps have gained under 0.03 eV.", "check_against_measurements": {"summary": "This method failed its comparison with measurements on such contacts. Against 8 published barriers of cleanly laid or reacted contacts on bare 6H-SiC, it was 0.39 eV off (root mean square), and 0.18 eV too high on average. Seven more, on oxygen-covered 3C-SiC, were 0.71 eV too low. Over all 15, the difference between two contacts was 0.51 eV off, which is worse than the 0.41 eV of predicting none, and had the right sign in only 12 of 23 pairs that differ by 0.2 eV or more. Most compounds, and interface energies, are unchecked. The calculated gaps are 0.11 to 0.14 eV under the measured ones in Hara's thesis (Kyoto University). So these values are this method's, and aren't known to be a real contact's.", "properties": {}}, "notes": ["on this polar face the barrier is rough, as the potential's slope in the semiconductor's middle is followed in a straight line to the face", "every interface is clean and at 0 K; the search lets the outer 3 to 4 Å of each crystal mix, which for a reactive metal can take up most or all of the contact, as that may be only 11 Å thick", "the search is short and can miss the lowest arrangement, and the barriers have no image lowering or band bending", "the k-mesh is shifted to leave out the zone's centre, so states at a band's very edge aren't sampled; a negative barrier means that the Fermi level lies in the band, and its size is rough", "VASP supplied the band edges' small steps from the k-mesh to the true extrema, and the spin–orbit shift", "the search could add or remove outer atoms, so the element that meets the contact needn't be the one that usually ends this face"], "electron_barrier_eV": 0.3, "hole_barrier_eV": 2.61, "hse06_band_gap_eV": 2.91, "interface_energy_J_per_m2": 1.63, "interface_energy_with_no_reservoir_J_per_m2": 2.06, "values_are": "means over the cells", "cells_without_a_result": 0, "barrier_standard_error_eV": 0.19, "barrier_standard_error_is": "from the 0.27 eV by which such a contact's cells usually scatter", "chemical_potentials_against_the_elements_eV": {"Si": -0.36, "C": -0.36, "Nb": -1.08}, "cells": [{"contact_face": "(001)", "contact_strains_percent": [-2.7, -2.9], "area_angstrom2": 24.6, "formula": "C40Nb18Si30", "electron_barrier_eV": 0.27, "hole_barrier_eV": 2.64, "interface_energy_J_per_m2": 1.42, "rough_electron_barrier_at_the_opposite_face_eV": 0.08, "k_mesh": [6, 6, 1], "largest_force_eV_per_angstrom": 0.114, "relaxation_settled": true, "thickest_mixed_layer_angstrom": 0.0, "contact_atoms": 31, "contact_atoms_over_3.6_angstrom_from_the_semiconductors": 25, "structure_from_the_learned_potential": {"lattice_angstrom": [[0.0, 5.329, 0.0], [-4.615, -2.664, 0.0], [-0.005, -1.779, 39.737]], "species": ["Nb", "Nb", "Nb", "C", "C", "C", "Nb", "Nb", "Nb", "Si", "Si", "Si", "C", "C", "C", "Si", "Si", "Si", "C", "C", "C", "Si", "Si", "Si", "C", "C", "C", "Si", "Si", "Si", "C", "C", "C", "Si", "Si", "Si", "C", "C", "C", "Si", "Si", "Si", "C", "C", "C", "Si", "Si", "Si", "C", "C", "C", "Si", "Si", "Si", "C", "C", "C", "Si", "Si", "Si", "C", "C", "C", "Si", "Si", "Si", "Nb", "Nb", "Nb", "C", "C", "C", "Nb", "Nb", "Nb", "C", "C", "Nb", "Nb", "Nb", "C", "C", "C", "Nb", "Nb", "Nb", "C", "C"], "cartesian_positions_angstrom": [[-1.539, 0.809, -16.77], [-3.138, -1.746, -16.769], [-4.548, 0.922, -16.766], [-1.537, -0.885, -15.481], [-4.605, -0.9, -15.481], [-3.084, 1.766, -15.468], [-1.525, 2.666, -14.236], [-0.011, 0.003, -14.195], [-3.074, -0.02, -14.196], [-3.068, 3.448, -12.247], [-1.626, 0.946, -12.246], [-4.532, 0.933, -12.246], [-3.075, 3.549, -10.387], [-4.614, 0.887, -10.387], [-1.541, 0.89, -10.387], [-4.615, -0.89, -9.759], [-1.538, 4.44, -9.759], [-3.077, 1.775, -9.737], [-4.616, -0.889, -7.881], [-1.539, -0.888, -7.881], [-3.078, 1.776, -7.868], [-3.078, -0.003, -7.232], [-0.002, 0.001, -7.232], [-1.538, 2.665, -7.232], [-3.078, -0.001, -5.346], [-0.002, 0.0, -5.346], [-1.539, 2.665, -5.346], [-0.001, 1.776, -4.714], [-1.539, 4.441, -4.714], [-3.077, 1.776, -4.716], [0.0, 1.776, -2.831], [-1.538, 4.441, -2.831], [-3.077, 1.776, -2.831], [-1.538, 0.888, -2.204], [-3.077, -1.776, -2.204], [0.0, 3.553, -2.204], [-1.538, 0.888, -0.317], [-3.077, -1.776, -0.317], [0.0, 3.553, -0.317], [-3.077, 0.0, 0.314], [0.0, 0.0, 0.314], [-1.538, 2.664, 0.314], [-3.077, 0.0, 2.206], [0.0, 0.0, 2.206], [-1.538, 2.664, 2.206], [-1.538, 0.888, 2.831], [-3.077, -1.776, 2.831], [0.0, 3.553, 2.831], [-1.538, 0.889, 4.73], [-3.077, -1.776, 4.73], [0.001, 3.553, 4.73], [0.0, 1.776, 5.342], [-1.538, 4.441, 5.341], [-3.076, 1.776, 5.342], [-1.538, 4.443, 7.249], [-4.614, -0.887, 7.25], [-3.077, 1.778, 7.251], [-1.538, 2.666, 7.857], [-4.615, 2.666, 7.861], [-3.076, 0.002, 7.861], [-1.541, 2.665, 9.778], [-3.08, 0.001, 9.781], [-0.003, 5.33, 9.781], [-1.54, 4.438, 10.374], [-0.005, 1.779, 10.374], [-3.076, 1.778, 10.374], [-4.616, 2.665, 12.416], [-3.077, 0.001, 12.416], [-1.54, 2.666, 12.457], [-3.086, -1.773, 13.696], [-4.608, 0.89, 13.697], [-1.538, 0.879, 13.697], [-3.141, 1.737, 14.983], [-4.551, -0.928, 14.984], [-1.539, -0.816, 14.985], [-3.074, -0.002, 16.333], [-0.005, 5.327, 16.334], [-3.141, -1.744, 17.677], [-4.553, 0.92, 17.678], [-1.54, 0.811, 17.714], [-1.54, 4.435, 18.979], [-4.602, -0.894, 18.979], [-3.094, 1.771, 18.979], [-1.541, 2.732, 20.248], [-3.143, -0.041, 20.282], [-4.553, 2.623, 20.282], [-3.076, 3.542, 21.626], [-0.007, 3.541, 21.626]]}, "structure_relaxed_in_r2scan": {"lattice_angstrom": [[0.0, 5.329, 0.0], [-4.615, -2.664, 0.0], [-0.004, -1.791, 39.737]], "species": ["Nb", "Nb", "Nb", "C", "C", "C", "Nb", "Nb", "Nb", "Si", "Si", "Si", "C", "C", "C", "Si", "Si", "Si", "C", "C", "C", "Si", "Si", "Si", "C", "C", "C", "Si", "Si", "Si", "C", "C", "C", "Si", "Si", "Si", "C", "C", "C", "Si", "Si", "Si", "C", "C", "C", "Si", "Si", "Si", "C", "C", "C", "Si", "Si", "Si", "C", "C", "C", "Si", "Si", "Si", "C", "C", "C", "Si", "Si", "Si", "Nb", "Nb", "Nb", "C", "C", "C", "Nb", "Nb", "Nb", "C", "C", "Nb", "Nb", "Nb", "C", "C", "C", "Nb", "Nb", "Nb", "C", "C"], "cartesian_positions_angstrom": [[-1.538, 0.803, -16.729], [-3.148, -1.736, -16.725], [-4.538, 0.934, -16.724], [-1.534, -0.878, -15.435], [-4.602, -0.898, -15.432], [-3.08, 1.768, -15.434], [-1.536, 2.659, -14.204], [0.004, -0.002, -14.143], [-3.069, -0.005, -14.145], [-3.069, 3.548, -12.26], [-1.534, 0.909, -12.262], [-4.63, 0.873, -12.262], [-3.076, 3.551, -10.377], [-4.619, 0.886, -10.379], [-1.539, 0.891, -10.378], [-4.615, -0.889, -9.757], [-1.54, 4.442, -9.758], [-3.079, 1.775, -9.759], [-4.614, -0.89, -7.87], [-1.54, -0.889, -7.87], [-3.078, 1.777, -7.871], [-3.077, 0.001, -7.237], [-0.002, -0.001, -7.237], [-1.538, 2.663, -7.238], [-3.077, -0.001, -5.345], [-0.0, -0.003, -5.345], [-1.538, 2.662, -5.345], [0.0, 1.773, -4.718], [-1.54, 4.438, -4.718], [-3.077, 1.774, -4.718], [0.0, 1.776, -2.831], [-1.538, 4.441, -2.831], [-3.077, 1.776, -2.831], [-1.538, 0.888, -2.204], [-3.077, -1.776, -2.204], [0.0, 3.553, -2.204], [-1.538, 0.888, -0.317], [-3.077, -1.776, -0.317], [0.0, 3.553, -0.317], [-3.077, 0.0, 0.314], [0.0, 0.0, 0.314], [-1.538, 2.664, 0.314], [-3.077, 0.0, 2.206], [0.0, 0.0, 2.206], [-1.538, 2.664, 2.206], [-1.538, 0.888, 2.831], [-3.077, -1.776, 2.831], [0.0, 3.553, 2.831], [-1.538, 0.888, 4.716], [-3.075, -1.776, 4.717], [0.002, 3.551, 4.716], [0.001, 1.775, 5.345], [-1.536, 4.441, 5.344], [-3.076, 1.777, 5.345], [-1.537, 4.44, 7.23], [-4.612, -0.887, 7.231], [-3.075, 1.778, 7.232], [-1.536, 2.664, 7.861], [-4.614, 2.666, 7.862], [-3.074, 0.001, 7.863], [-1.538, 2.663, 9.745], [-3.076, -0.001, 9.75], [0.001, 5.329, 9.747], [-1.536, 4.436, 10.398], [-0.004, 1.778, 10.399], [-3.073, 1.778, 10.399], [-4.616, 2.662, 12.527], [-3.073, -0.001, 12.524], [-1.539, 2.669, 12.569], [-3.086, -1.77, 13.794], [-4.604, 0.893, 13.792], [-1.537, 0.873, 13.792], [-3.146, 1.737, 15.084], [-4.55, -0.925, 15.08], [-1.538, -0.813, 15.089], [-3.066, 0.002, 16.414], [-0.009, 5.33, 16.415], [-3.14, -1.755, 17.745], [-4.542, 0.908, 17.747], [-1.532, 0.799, 17.79], [-1.539, 4.431, 19.05], [-4.604, -0.897, 19.046], [-3.087, 1.766, 19.051], [-1.546, 2.739, 20.304], [-3.154, -0.043, 20.347], [-4.546, 2.621, 20.351], [-3.069, 3.535, 21.678], [-0.012, 3.534, 21.679]]}}, {"contact_face": "(13-1)", "contact_strains_percent": [-2.6, -2.9], "area_angstrom2": 49.2, "formula": "C79Nb36Si54", "electron_barrier_eV": 0.33, "hole_barrier_eV": 2.58, "interface_energy_J_per_m2": 1.83, "rough_electron_barrier_at_the_opposite_face_eV": 0.44, "k_mesh": [4, 4, 1], "largest_force_eV_per_angstrom": 0.056, "relaxation_settled": true, "thickest_mixed_layer_angstrom": 0.0, "contact_atoms": 61, "contact_atoms_over_3.6_angstrom_from_the_semiconductors": 44, "structure_from_the_learned_potential": {"lattice_angstrom": [[-6.153, 0.0, 0.0], [1.538, -7.993, 0.0], [-0.013, -1.781, 37.658]], "species": ["Nb", "Nb", "Nb", "Nb", "Nb", "Nb", "C", "C", "C", "C", "C", "Nb", "Nb", "Nb", "Nb", "Nb", "Nb", "C", "C", "C", "C", "C", "C", "Si", "Si", "Si", "Si", "Si", "Si", "C", "C", "C", "C", "C", "C", "Si", "Si", "Si", "Si", "Si", "Si", "C", "C", "C", "C", "C", "C", "Si", "Si", "Si", "Si", "Si", "Si", "C", "C", "C", "C", "C", "C", "Si", "Si", "Si", "Si", "Si", "Si", "C", "C", "C", "C", "C", "C", "Si", "Si", "Si", "Si", "Si", "Si", "C", "C", "C", "C", "C", "C", "Si", "Si", "Si", "Si", "Si", "Si", "C", "C", "C", "C", "C", "C", "Si", "Si", "Si", "Si", "Si", "Si", "C", "C", "C", "C", "C", "C", "Si", "Si", "Si", "Si", "Si", "Si", "C", "C", "C", "C", "C", "C", "Si", "Si", "Si", "Si", "Si", "Si", "Nb", "Nb", "Nb", "Nb", "Nb", "Nb", "C", "C", "C", "C", "C", "Nb", "Nb", "Nb", "Nb", "Nb", "Nb", "C", "C", "C", "C", "C", "Nb", "Nb", "Nb", "Nb", "Nb", "Nb", "C", "C", "C", "C", "C", "Nb", "Nb", "Nb", "Nb", "Nb", "Nb", "C", "C", "C", "C", "C"], "cartesian_positions_angstrom": [[-3.078, -1.723, -14.769], [-1.518, -4.448, -14.767], [-4.631, -4.49, -14.751], [-3.047, -7.068, -14.639], [0.003, -1.839, -14.642], [-0.03, -7.088, -14.632], [-0.001, -3.54, -13.421], [-4.613, -0.912, -13.415], [-1.541, -0.917, -13.407], [-1.542, -6.224, -13.384], [-4.611, -6.207, -13.372], [-0.007, -5.26, -12.2], [-6.143, -0.022, -12.198], [-3.086, -0.07, -12.182], [-3.073, -5.278, -12.163], [-4.583, -2.684, -12.158], [-1.575, -2.684, -12.157], [-3.079, -7.105, -10.419], [-0.001, -7.109, -10.417], [-0.001, -1.779, -10.413], [-4.621, -4.445, -10.402], [-3.078, -1.774, -10.398], [-1.535, -4.443, -10.398], [-1.537, -6.218, -9.745], [-3.078, -3.553, -9.746], [-4.618, -6.22, -9.744], [-4.617, -0.887, -9.742], [-1.537, -0.888, -9.74], [-0.0, -3.556, -9.737], [-1.539, -6.219, -7.872], [-3.078, -3.552, -7.872], [-4.615, -6.218, -7.871], [-4.617, -0.887, -7.87], [-1.538, -0.889, -7.868], [-0.001, -3.552, -7.866], [-3.077, -5.33, -7.229], [-1.54, -2.665, -7.226], [-4.616, -2.664, -7.227], [-0.001, -5.33, -7.228], [-4.616, -7.994, -7.227], [-1.539, -7.994, -7.227], [-3.078, -5.329, -5.349], [-4.616, -2.665, -5.348], [-0.001, -5.33, -5.349], [-1.54, -2.665, -5.348], [-3.078, 0.0, -5.348], [-0.001, -0.0, -5.348], [-4.616, -6.217, -4.713], [-0.001, -3.553, -4.713], [-1.539, -6.217, -4.713], [-3.078, -3.553, -4.713], [-4.616, -0.888, -4.713], [-1.539, -0.888, -4.713], [-4.615, -6.217, -2.831], [0.0, -3.553, -2.831], [-1.538, -6.217, -2.831], [-3.077, -3.553, -2.831], [-4.615, -0.888, -2.831], [-1.538, -0.888, -2.831], [0.0, -7.105, -2.204], [-1.538, -4.441, -2.204], [-3.077, -7.105, -2.204], [-4.615, -4.441, -2.204], [0.0, -1.776, -2.204], [-3.077, -1.776, -2.204], [0.0, -7.105, -0.317], [-1.538, -4.441, -0.317], [-3.077, -7.105, -0.317], [-4.615, -4.441, -0.317], [0.0, -1.776, -0.317], [-3.077, -1.776, -0.317], [-3.077, -5.329, 0.314], [-4.615, -2.664, 0.314], [0.0, -5.329, 0.314], [-1.538, -2.664, 0.314], [-3.077, 0.0, 0.314], [0.0, 0.0, 0.314], [-3.077, -5.329, 2.206], [-4.615, -2.664, 2.206], [0.0, -5.329, 2.206], [-1.538, -2.664, 2.206], [-3.077, 0.0, 2.206], [0.0, 0.0, 2.206], [0.0, -7.105, 2.831], [-1.538, -4.441, 2.831], [-3.077, -7.105, 2.831], [-4.615, -4.441, 2.831], [0.0, -1.776, 2.831], [-3.077, -1.776, 2.831], [0.0, -7.105, 4.728], [-1.538, -4.44, 4.729], [-3.076, -7.106, 4.728], [-4.615, -4.44, 4.729], [0.001, -1.776, 4.729], [-3.076, -1.776, 4.729], [-4.614, -6.217, 5.342], [0.0, -3.552, 5.343], [-1.538, -6.217, 5.342], [-3.076, -3.552, 5.343], [-4.615, -0.888, 5.343], [-1.538, -0.888, 5.342], [-1.537, -0.888, 7.248], [-4.614, -6.216, 7.247], [-1.538, -6.216, 7.248], [-4.614, -0.888, 7.249], [0.001, -3.552, 7.25], [-3.076, -3.552, 7.25], [-3.076, 0.001, 7.858], [0.001, -5.329, 7.859], [-6.153, 0.001, 7.859], [-4.614, -2.663, 7.861], [-1.538, -2.663, 7.861], [-3.076, -5.329, 7.86], [-3.078, 0.001, 9.772], [-0.003, -5.33, 9.772], [-0.003, 0.002, 9.773], [-3.079, -5.331, 9.778], [-1.54, -2.663, 9.779], [-4.618, -2.663, 9.781], [-0.002, -3.558, 10.37], [-3.078, -3.556, 10.372], [-4.617, -0.882, 10.372], [-1.54, -0.88, 10.374], [-1.536, -6.22, 10.375], [-4.621, -6.22, 10.377], [-0.005, -5.3, 12.388], [-6.136, -0.016, 12.393], [-3.093, -0.016, 12.392], [-1.539, -2.629, 12.411], [-4.613, -2.668, 12.425], [-3.074, -5.362, 12.429], [-4.631, -4.464, 13.656], [-0.007, -1.755, 13.66], [-3.07, -1.748, 13.664], [-3.076, -7.127, 13.671], [-1.525, -4.447, 13.677], [-3.048, -3.57, 14.924], [-4.62, -0.836, 14.93], [-0.027, -3.586, 14.933], [-4.597, -6.179, 15.032], [-1.558, -6.22, 15.052], [-1.537, -0.949, 15.057], [-3.085, -5.329, 16.293], [-3.089, -0.023, 16.316], [-1.542, -2.671, 16.312], [0.004, -5.31, 16.32], [-6.147, -0.008, 16.338], [-1.548, -4.372, 17.567], [0.029, -7.124, 17.578], [-3.109, -7.158, 17.59], [-3.054, -1.727, 17.699], [-0.035, -1.769, 17.716], [-4.617, -4.522, 17.715], [-1.552, -0.891, 18.952], [-0.014, -3.583, 18.959], [-4.623, -6.226, 18.965], [-4.614, -0.873, 18.976], [-3.077, -3.564, 18.981], [-4.63, -7.925, 20.218], [-4.591, -2.684, 20.213], [-1.576, -2.726, 20.232], [0.019, -5.29, 20.343], [-3.117, -5.327, 20.352], [-3.081, -0.084, 20.37], [-4.63, -4.451, 21.586], [-3.094, -7.137, 21.607], [-3.088, -1.784, 21.615], [-1.544, -4.437, 21.61], [-0.004, -7.118, 21.633]]}, "structure_relaxed_in_r2scan": {"lattice_angstrom": [[-6.153, 0.0, 0.0], [1.538, -7.993, 0.0], [-0.017, -1.797, 37.703]], "species": ["Nb", "Nb", "Nb", "Nb", "Nb", "Nb", "C", "C", "C", "C", "C", "Nb", "Nb", "Nb", "Nb", "Nb", "Nb", "C", "C", "C", "C", "C", "C", "Si", "Si", "Si", "Si", "Si", "Si", "C", "C", "C", "C", "C", "C", "Si", "Si", "Si", "Si", "Si", "Si", "C", "C", "C", "C", "C", "C", "Si", "Si", "Si", "Si", "Si", "Si", "C", "C", "C", "C", "C", "C", "Si", "Si", "Si", "Si", "Si", "Si", "C", "C", "C", "C", "C", "C", "Si", "Si", "Si", "Si", "Si", "Si", "C", "C", "C", "C", "C", "C", "Si", "Si", "Si", "Si", "Si", "Si", "C", "C", "C", "C", "C", "C", "Si", "Si", "Si", "Si", "Si", "Si", "C", "C", "C", "C", "C", "C", "Si", "Si", "Si", "Si", "Si", "Si", "C", "C", "C", "C", "C", "C", "Si", "Si", "Si", "Si", "Si", "Si", "Nb", "Nb", "Nb", "Nb", "Nb", "Nb", "C", "C", "C", "C", "C", "Nb", "Nb", "Nb", "Nb", "Nb", "Nb", "C", "C", "C", "C", "C", "Nb", "Nb", "Nb", "Nb", "Nb", "Nb", "C", "C", "C", "C", "C", "Nb", "Nb", "Nb", "Nb", "Nb", "Nb", "C", "C", "C", "C", "C"], "cartesian_positions_angstrom": [[-3.071, -1.674, -14.853], [-1.513, -4.425, -14.819], [-4.62, -4.462, -14.816], [-3.038, -7.019, -14.664], [0.015, -1.834, -14.674], [-0.012, -7.038, -14.676], [0.009, -3.527, -13.494], [-4.585, -0.892, -13.492], [-1.534, -0.9, -13.508], [-1.521, -6.211, -13.401], [-4.604, -6.208, -13.365], [0.024, -5.213, -12.252], [-6.131, -0.087, -12.253], [-3.043, -0.108, -12.24], [-3.059, -5.2, -12.214], [-4.613, -2.633, -12.147], [-1.516, -2.625, -12.138], [-3.082, -7.091, -10.414], [0.0, -7.109, -10.391], [0.004, -1.795, -10.405], [-4.624, -4.458, -10.414], [-3.077, -1.763, -10.395], [-1.532, -4.455, -10.409], [-1.538, -6.229, -9.763], [-3.077, -3.556, -9.783], [-4.618, -6.227, -9.76], [-4.615, -0.874, -9.773], [-1.535, -0.88, -9.761], [0.001, -3.563, -9.756], [-1.542, -6.221, -7.868], [-3.08, -3.556, -7.882], [-4.618, -6.221, -7.866], [-4.62, -0.889, -7.875], [-1.538, -0.895, -7.867], [-0.002, -3.56, -7.868], [-3.08, -5.332, -7.242], [-1.541, -2.668, -7.242], [-4.617, -2.666, -7.245], [-0.003, -5.335, -7.237], [-4.617, -7.995, -7.237], [-1.541, -7.996, -7.241], [-3.078, -5.327, -5.346], [-4.616, -2.664, -5.348], [-0.002, -5.33, -5.343], [-1.54, -2.666, -5.346], [-3.078, -0.0, -5.346], [-0.002, 0.0, -5.343], [-4.616, -6.217, -4.72], [-0.001, -3.554, -4.721], [-1.54, -6.218, -4.721], [-3.078, -3.553, -4.721], [-4.616, -0.889, -4.721], [-1.54, -0.89, -4.721], [-4.615, -6.217, -2.831], [0.0, -3.553, -2.831], [-1.538, -6.217, -2.831], [-3.077, -3.553, -2.831], [-4.615, -0.888, -2.831], [-1.538, -0.888, -2.831], [0.0, -7.105, -2.204], [-1.538, -4.441, -2.204], [-3.077, -7.105, -2.204], [-4.615, -4.441, -2.204], [0.0, -1.776, -2.204], [-3.077, -1.776, -2.204], [0.0, -7.105, -0.317], [-1.538, -4.441, -0.317], [-3.077, -7.105, -0.317], [-4.615, -4.441, -0.317], [0.0, -1.776, -0.317], [-3.077, -1.776, -0.317], [-3.077, -5.329, 0.314], [-4.615, -2.664, 0.314], [0.0, -5.329, 0.314], [-1.538, -2.664, 0.314], [-3.077, 0.0, 0.314], [0.0, 0.0, 0.314], [-3.077, -5.329, 2.206], [-4.615, -2.664, 2.206], [0.0, -5.329, 2.206], [-1.538, -2.664, 2.206], [-3.077, 0.0, 2.206], [0.0, 0.0, 2.206], [0.0, -7.105, 2.831], [-1.538, -4.441, 2.831], [-3.077, -7.105, 2.831], [-4.615, -4.441, 2.831], [0.0, -1.776, 2.831], [-3.077, -1.776, 2.831], [-0.0, -7.106, 4.716], [-1.539, -4.441, 4.718], [-3.077, -7.106, 4.717], [-4.615, -4.441, 4.718], [-0.0, -1.776, 4.719], [-3.077, -1.775, 4.718], [-4.616, -6.218, 5.344], [0.0, -3.552, 5.347], [-1.538, -6.217, 5.344], [-3.078, -3.55, 5.346], [-4.616, -0.887, 5.348], [-1.538, -0.887, 5.348], [-1.538, -0.888, 7.238], [-4.616, -6.218, 7.23], [-1.537, -6.218, 7.23], [-4.616, -0.887, 7.238], [0.001, -3.552, 7.236], [-3.079, -3.549, 7.233], [-3.078, 0.002, 7.869], [0.0, -5.329, 7.864], [-6.152, 0.003, 7.872], [-4.617, -2.66, 7.874], [-1.538, -2.666, 7.867], [-3.077, -5.328, 7.853], [-3.079, 0.006, 9.755], [-0.0, -5.328, 9.745], [0.002, 0.009, 9.76], [-3.076, -5.325, 9.727], [-1.538, -2.665, 9.753], [-4.618, -2.659, 9.762], [0.0, -3.56, 10.404], [-3.081, -3.557, 10.391], [-4.614, -0.88, 10.422], [-1.538, -0.886, 10.382], [-1.541, -6.21, 10.386], [-4.61, -6.204, 10.392], [-0.004, -5.304, 12.434], [-6.146, -0.021, 12.437], [-3.084, -0.009, 12.441], [-1.551, -2.641, 12.472], [-4.619, -2.657, 12.485], [-3.079, -5.345, 12.514], [-4.627, -4.442, 13.697], [-0.012, -1.752, 13.72], [-3.074, -1.757, 13.721], [-3.077, -7.132, 13.713], [-1.534, -4.421, 13.731], [-3.05, -3.574, 14.995], [-4.614, -0.814, 14.979], [-0.036, -3.576, 14.973], [-4.608, -6.179, 15.066], [-1.543, -6.213, 15.078], [-1.543, -0.923, 15.106], [-3.087, -5.336, 16.323], [-3.086, -0.005, 16.335], [-1.54, -2.664, 16.341], [0.008, -5.298, 16.361], [-6.145, -0.004, 16.363], [-1.546, -4.365, 17.603], [0.031, -7.136, 17.604], [-3.103, -7.158, 17.606], [-3.056, -1.719, 17.732], [-0.032, -1.753, 17.748], [-4.621, -4.527, 17.738], [-1.556, -0.885, 18.976], [-0.007, -3.578, 18.954], [-4.618, -6.218, 18.991], [-4.619, -0.868, 19.011], [-3.071, -3.561, 18.986], [-4.629, -7.922, 20.227], [-4.591, -2.712, 20.216], [-1.568, -2.733, 20.233], [0.02, -5.281, 20.355], [-3.109, -5.324, 20.35], [-3.087, -0.088, 20.382], [-4.621, -4.449, 21.602], [-3.093, -7.14, 21.609], [-3.087, -1.769, 21.619], [-1.541, -4.43, 21.632], [-0.003, -7.113, 21.64]]}}], "notes_on_the_results": {"notes": ["the search could add or remove atoms at the chemical potentials given, as if from a reservoir, and the interface energy includes what that gained; had the two crystals been their only source, with pure elements left over, the same cells would give 2.06 J/m², or less if those elements reacted in turn"]}, "run_times": ["structure search with the learned potential PET-MAD, 3 runs (88 to 222 atoms): 544 to 1,285 s each on 16 vCPUs (AMD EPYC, Intel Xeon).", "r²SCAN relaxation in our DFT code, 2 runs (88 to 169 atoms): 127 to 226 s each on 16 vCPUs (AMD EPYC).", "r²SCAN single point in our DFT code (88 atoms): 152 s on 16 vCPUs (AMD EPYC).", "r²SCAN single point in our DFT code (169 atoms): 178 s on 16 vCPUs (AMD EPYC)."]}